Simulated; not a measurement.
{"formula": "C26H24CuF2N4O8", "space_group": "P-1", "property": "refractive index and optical absorption", "method": {"name": "r²SCAN+rVV10 by independent particles, moved to HSE06's gap, without excitons, local fields, phonons or spin–orbit coupling", "program": "dft", "known_error": "We have no test on magnets, and in our tests on 54 other crystals with direct gaps over 1.2 eV, it missed the refractive index measured below the gap by 3% on average."}, "notes": ["In a magnet one shift for all transitions is crude, and those within an ion's own shell, which colour many such crystals, are missing. Local fields, which are strong in a molecule or a molecular ion, would lower the index most along its bonds, and can halve the birefringence, though they hardly changed a carbonate's.", "The onsets share the error of HSE06's gap. In our tests on nine magnetic oxides of copper, HSE06's gap was always wider than the measured one, by 1.4 eV on average.", "Coordinates of k are in the reciprocal axes of the conventional cell.", "The remaining notes are on the crystal's structure and ground state.", "r²SCAN binds monovalent Cu in oxides too weakly against divalent Cu and the metal, by about 0.1 eV for each Cu atom in our test against measurement. So it makes Cu₂O unstable against CuO and Cu, though the real one is stable.", "Without a U, the gap in r²SCAN+rVV10 of a compound with moments on an open d shell can be several times too narrow.", "r²SCAN+rVV10 can choose the wrong magnetic order, or give one to a crystal that really has none."], "caution": "The crystal's structure or ground state is in some doubt; see the notes after the results.", "values": {"refractive_index_at_long_wavelengths": 1.69, "electronic_permittivity": 2.84, "refractive_index_at_589_nm": 1.72, "refractive_index_at_589_nm_by_polarisation": {"at 11° from a": 1.5, "at 51° from c": 1.8, "at 43° from c": 1.83}, "birefringence_at_long_wavelengths": 0.308, "birefringence_at_589_nm": 0.336, "abbe_number": 32, "onset_of_direct_absorption_at_1_per_μm_eV": 4.26, "onset_above_band_gap_eV": 0.38, "onset_of_direct_absorption_at_10_per_μm_eV": 5.37, "direct_absorption_at_589_nm_per_μm": 0, "efficiency_of_an_ideal_solar_cell_0.5_μm_thick_by_direct_absorption_percent": 0.0}, "structure": {"cell": {"a": 7.258, "b": 7.647, "c": 12.288, "alpha": 74.01, "beta": 73.79, "gamma": 80.03}, "sites": [["N", "2i", 0.0047, 0.2429, 0.8762], ["N", "2i", 0.0738, 0.0912, 0.3423], ["H", "2i", 0.0826, 0.6103, -0.0021], ["H", "2i", 0.0735, -0.0304, 0.4043], ["H", "2i", 0.0855, 0.3086, 0.1347], ["H", "2i", 0.086, 0.4146, 0.5862], ["H", "2i", 0.093, 0.1214, 0.7372], ["H", "2i", 0.127, 0.0882, 0.2572], ["H", "2i", 0.3126, 0.9398, 0.0612], ["H", "2i", 0.3603, 0.1215, 0.0717], ["H", "2i", 0.353, 0.5794, 0.44], ["H", "2i", 0.4008, 0.7319, 0.2297], ["H", "2i", 0.452, 0.2437, 0.5014], ["H", "2i", 0.4689, 0.4509, 0.918], ["Cu", "1a", 0, 0, 0], ["C", "2i", 0.0005, 0.5789, 0.7125], ["C", "2i", 0.0025, 0.244, 0.3786], ["C", "2i", 0.0442, 0.5992, 0.0907], ["C", "2i", 0.0473, 0.43, 0.1685], ["C", "2i", 0.0516, 0.4151, 0.6777], ["C", "2i", 0.0527, 0.2509, 0.7613], ["C", "2i", 0.3364, 0.8053, 0.8848], ["C", "2i", 0.418, 0.5011, 0.375], ["C", "2i", 0.4279, 0.7029, 0.7926], ["C", "2i", 0.4425, 0.5864, 0.2569], ["C", "2i", 0.4501, 0.783, 0.6743], ["C", "2i", 0.4709, 0.3144, 0.4103], ["C", "2i", 0.484, 0.5158, 0.8261], ["O", "2i", 0.0602, 0.7545, 0.5168], ["O", "2i", 0.1715, 0.8906, 0.8789], ["O", "2i", 0.255, 0.0437, 0.0962], ["O", "2i", 0.4172, 0.7928, 0.9646], ["F", "2i", 0.3983, 0.964, 0.6402]], "relaxed_in": "r²SCAN+rVV10", "starting_structure": "a measured one from the Crystallography Open Database"}, "ground_state": {"method": "r²SCAN+rVV10", "program": "dft", "energy_above_hull_meV_per_atom": 223, "magnetic_order": "ferromagnetic", "kind_of_order_is_decided_in_this_method": false}, "notes_on_the_results": {"notes": ["Every transition is moved up by 1.84 eV, which makes the least direct gap 3.99 eV, as in HSE06. The band gap in HSE06 is 3.88 eV, and without a phonon or the flip of a spin nothing is absorbed between the two.", "The transition across r²SCAN+rVV10's least direct gap, at the zone-boundary point k = (0.5, 0.5, 0.5), is forbidden or nearly so: its Kane energy 2|p|²/m is under 0.01 eV. The first transition at that point whose mean Kane energy is 1 eV or more lies 1.92 eV higher.", "Some polarisation reaches 1 per μm at 4.25 eV, and at 5.31 eV all of them do, a spread of 1.07 eV. The first polarisation lies at 43° from c and the last at 45° from c, 79° apart. In between, the strongest absorption falls back to 0.04 per μm, at 4.43 eV.", "Up to 11 eV, the mean ε₂, smoothed by 0.1 eV, has 5 peaks, of which the lowest in energy and the most prominent are 0.24 at 4.3 eV, 4.3 at 6.4 eV, 4.6 at 7.1 eV and 1.7 at 8.7 eV.", "The remaining notes are on the crystal's structure and ground state.", "The magnetic order is undecided, since the lowest states are too close to rank with confidence. The spins lie 7.3 Å or more apart and hardly couple, so they would be paramagnetic at all but the lowest temperatures."]}, "run_times": {"this_property": ["HSE06 single point with band energies (65 atoms, 18 k-points, bands at 6 k-points, spin-polarised): 71 s on 32 vCPUs (Intel Xeon).", "r²SCAN+rVV10 single point with independent-particle optics (65 atoms, 72 k-points, 269 bands, k·p interpolation between the k-points, spin-polarised): 3.0 min on 16 vCPUs (Intel Xeon).", "r²SCAN+rVV10 single point with independent-particle optics (65 atoms, 72 k-points, 1 k-point for the optics, 84 empty bands, spin-polarised): 4.3 min on 16 vCPUs (Intel Xeon).", "Together these used 2.6 vCPU-hours."]}}